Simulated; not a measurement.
{"formula": "MgAu2Zn", "space_group": "Fm-3m", "property": "relaxed structure and formation energy", "method": {"name": "r²SCAN", "program": "dft", "known_error": "On alloys and other crystals with few anions or none in our tests, it missed measured formation enthalpies by 0.05 eV per atom and volumes by 1.5% on average. Its competing phases and elements may have used any of our builds. Put on one zero, their energies agreed within 0.13 meV per atom in nine of ten, but about one magnetic run in fifty ended in another state."}, "notes": ["A learned potential took the relaxation's first steps, and DFT finished it. No distortion of lower symmetry was looked for, except any that an order of spins or orbitals brings, so the crystal may be unstable against one.", "The values with spin–orbit coupling rest on a further run, with no atom moved. All the others leave it out.", "The hull is built from a list of measured and predicted phases of these elements, in the same method. Most of those were relaxed by a learned potential and then loosely by DFT, which in a few left the potential's cell as it was.", "In our tests the cohesive energies of 22 transition metals missed by 0.4 eV per atom on average, and a compound carries its elements' errors in proportion.", "The states at the Fermi level are averaged over about 0.1 eV.", "The formation energy is relative to hcp Mg, fcc Au and hcp Zn.", "The relaxed crystal is itself among the listed phases, one from the Materials Project."], "structure": {"cell": {"a": 6.406}, "sites": [["Mg", "4a", 0, 0, 0], ["Au", "8c", 0.25, 0.25, 0.25], ["Zn", "4b", 0.5, 0.5, 0.5]], "relaxed_in": "r²SCAN", "before_relaxation": {"source": "a calculated one from the Alexandria database", "space_group": "Fm-3m", "cell": {"a": 6.482}, "sites": [["Mg", "4a", 0, 0, 0], ["Au", "8c", 0.25, 0.25, 0.25], ["Zn", "4b", 0.5, 0.5, 0.5]]}}, "values": {"formation_energy_eV_per_atom": -0.427, "energy_above_hull_meV_per_atom": 0, "cohesive_energy_eV_per_atom": 2.93, "band_gap_eV": 0.0, "states_at_fermi_level_per_eV_per_atom": 0.24, "unenhanced_sommerfeld_coefficient_mJ_per_K2_per_mol_of_atoms": 0.56, "density_g_per_cm3": 12.22, "volume_Å3_per_atom": 16.43, "magnetic_order": "none", "formation_energy_with_spin_orbit_eV_per_atom": -0.432, "band_gap_with_spin_orbit_eV": 0.0, "states_at_fermi_level_with_spin_orbit_per_eV_per_atom": 0.24, "dimensions_of_bonding": 3, "is_polar": false, "nearest_neighbours_Å": {"Au–Zn": 2.77, "Mg–Au": 2.77}, "neighbours": {"Mg": "8 Au at 2.77 Å and 6 Zn at 3.20 Å", "Au": "4 Mg at 2.77 Å, 4 Zn at 2.77 Å and 6 Au at 3.20 Å", "Zn": "8 Au at 2.77 Å and 6 Mg at 3.20 Å"}, "lowest_mixture_of_other_formulas": [{"formula": "Mg2Au3Zn", "space_group": "P4/mmm", "share_of_atoms": 0.75, "formation_energy_eV_per_atom": -0.487, "structure_is_from": "Alexandria"}, {"formula": "AuZn", "space_group": "P2_13", "share_of_atoms": 0.25, "formation_energy_eV_per_atom": -0.232, "structure_is_by_analogy": true}], "energy_above_that_mixture_meV_per_atom": -4}, "notes_on_the_results": {"notes": ["The AuZn in the mixture lies 10 meV per atom below a measured form, which is in space group Pm-3m (COD 1510322).", "Another structure of this formula, one from OQMD in space group P6_3/mmc, lies 4 meV per atom below the crystal, which counts as a tie, and its volume is about 9% larger.", "No lower state came from starting with parallel spins."]}, "run_times": {"relaxation_and_ground_state": ["The learned potential PET-MAD, first guess at the structure, which DFT may not use (4 atoms): 19 s on 4 vCPUs (Intel Xeon).", "r²SCAN single point, 4 runs (4 atoms): from 4 s (8×8×8 k-mesh, light settings) to 7 s (8×8×8 k-mesh, spin-polarised, light settings) on 4 vCPUs (AMD EPYC), summing to 22 s.", "r²SCAN relaxation, 2 runs (4 atoms): 7 s (8×8×8 k-mesh, 5 steps) and 13 s (15×15×15 k-mesh, 4 steps) on 4 vCPUs (AMD EPYC).", "r²SCAN single point with band energies (4 atoms, 9×9×9 k-mesh, bands at 132 k-points): 8 s on 4 vCPUs (AMD EPYC).", "r²SCAN single point with density of states (4 atoms, 13×13×13 k-mesh): 9 s on 4 vCPUs (AMD EPYC).", "r²SCAN+SOC single point with density of states (4 atoms, 13×13×13 k-mesh): 10 s on 16 vCPUs (AMD EPYC).", "Together these used 7.9 vCPU-minutes."]}}